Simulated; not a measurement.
{"formula": "Mg3CdTe4", "space_group": "P-43m", "property": "a dopant's or impurity's charge states, levels and formation energy", "of": {"defect": "P on Te's site"}, "series": ["Guests on Te's site in Mg3CdTe4 (P-43m)", "P on Te's site in different crystals"], "results": {"r²SCAN+rVV10": {"method": {"name": "r²SCAN+rVV10 supercell at one k-point, searched from several starting structures in PBEsol, corrected for its size, and set against HSE06's band edges, with the energies of the states that are stable or nearly so from a larger supercell of 96 atoms", "program": "VASP 6.6.1 for the supercells and the alignment of the band edges, and our DFT code for the host's permittivities, gap in HSE06 and competing phases, with our own scripts for the search, the relaxations and the size correction", "known_error": "As it's run here, 23 levels of single acceptors were 0.20 eV from measured ones on average, or 48% of their mean depth, and mostly too deep. It gave no value for 1 more, which may be the harder ones. The tests of the method as it's run here weren't blind: the calculation, and our rules for which values count, were refined after results on those cases had been seen, though nothing was fitted to them. With earlier builds and no larger supercell, a blind test missed our pass mark on 15 acceptors, whose depths were 0.20 eV from measured ones on average (75% of the mean depth), and mostly too large. Localised holes have come out as much as 0.8 eV too deep, which for Zn in Ga₂O₃ was 108% of the measured depth. Formation energies were checked only for 8 interstitial 3d metals in Si, and were 0.43 eV (16%) from measured ones on average, and mostly too low.", "formation_energies": "They are VASP's, all shifted by under 0.01 eV, which is our DFT code's difference from it on single points at a charge of −1, each with its own elements. That is because VASP's PAW files here are lighter."}, "values": {"host_band_gap_in_HSE06_eV": 2.75, "stable_charges": [1, 0, -1], "transition_levels": [{"charges": "+1/0", "above_valence_band_eV": null, "below_conduction_band_eV": null}, {"charges": "0/-1", "rests_on": "the carrier's orbital in the distorted cell without it, which avoids self-interaction", "above_valence_band_eV": 0.7, "below_conduction_band_eV": 2.05, "kind": "hole localised at the defect"}], "formation_energy_with_fermi_level_at_valence_band_top_eV": {"+3": 1.8, "+2": 1.63, "+1": 1.29, "0": 1.46, "-1": 2.16}, "formation_energy_with_fermi_level_in_mid_gap_eV": 0.79, "growth_for_these_energies": {"favours_the_defect": "most", "chemical_potentials_from_elements_at_0_K_eV": {"P": -0.19, "Te": -0.83}, "in_equilibrium_with": ["solid MgP₄ from the Materials Project", "solid Mg₃P₂ from the Materials Project", "solid MgTe from the Materials Project"]}, "unpaired_electrons": {"+1": 0, "0": 1, "-1": 0}, "capture_of_a_carrier": {"charge_before": 0, "captures": "electron", "zero_phonon_line_eV": 2.05, "relaxation_energy_eV": 0.42, "mean_phonon_energy_meV": 30, "huang_rhys_factor": 14.0, "classical_barrier_to_nonradiative_capture_eV": 1.59, "emission_peak_if_radiative_eV": 1.63, "emission_width_at_300_K_eV": 0.37}}, "bader_charges": {"method": "Bader's partition of r²SCAN+rVV10's density in our DFT code, on VASP's structures and spins, in units of e. They are usually much smaller than formal charges.", "by_the_cell's_charge": {"+1": {"guest": -1.46, "atom_that_it_replaces": -1.36, "nearest_neighbours": [{"element": "Mg", "count": 3, "mean_charge": 1.61, "in_the_perfect_crystal": 1.6}, {"element": "Te", "count": 1, "mean_charge": -0.92, "in_the_perfect_crystal": -1.36}]}, "−1": {"guest": -1.88, "atom_that_it_replaces": -1.36, "nearest_neighbours": [{"element": "Mg", "count": 3, "mean_charge": 1.6, "in_the_perfect_crystal": 1.6}, {"element": "Cd", "count": 1, "mean_charge": 0.6, "in_the_perfect_crystal": 0.62}]}}}, "second_code": {"method": "Our DFT code repeated the stable states in r²SCAN+rVV10 as single points on VASP's structures and spins, with its own PAW files and its own energies of the elements. It then searched each for a lower electronic state, with the spin free and the atoms held. The structures, the band edges, any change in a larger supercell and any hydrogen-like estimate are taken from the first calculation, so those aren't checked. For a localised carrier only the closed shell at its structure was repeated, since its energy is taken from that.", "levels_above_valence_band": {"(0/−1)": {"VASP_eV": 0.7, "dft_eV": 0.7, "difference_as_percent_of_the_gap": 0.1}}, "formation_energy_from_the_elements_in_mid_gap": {"VASP_eV": 1.42, "dft_eV": 1.43, "difference_as_percent": 0.1}, "search_by_charge": {"+1": "It found no state more than 0.05 eV lower.", "−1": "It found no state more than 0.05 eV lower."}}}, "HSE06": {"method": {"name": "HSE06 supercell at one k-point, with the atoms relaxed from where r²SCAN+rVV10 left them after a search in PBEsol, and corrected for its size, with r²SCAN+rVV10's changes of energy in a larger supercell of 96 atoms", "program": "Our DFT code, after the semilocal runs in VASP 6.6.1, with our own scripts for the search, the relaxations and the size correction", "known_error": "As it's run here, 22 levels of single acceptors were 0.12 eV from measured ones on average, or 29% of their mean depth. It gave no value for 2 more, which may be the harder ones. The tests of the method as it's run here weren't blind: the calculation, and our rules for which values count, were refined after results on those cases had been seen, though nothing was fitted to them. It usually binds a localised hole less deeply than the study in r²SCAN does."}, "values": {"host_band_gap_eV": 2.75, "stable_charges": [1, -1], "transition_levels": [{"charges": "+1/-1", "above_valence_band_eV": 0.54, "below_conduction_band_eV": 2.22}]}}, "DD-RSH-CAM": {"method": {"name": "DD-RSH-CAM supercell at one k-point, with the atoms relaxed from where r²SCAN+rVV10 left them after a search in PBEsol, and corrected for its size, with r²SCAN+rVV10's changes of energy in a larger supercell of 96 atoms", "program": "Our DFT code, after the semilocal runs in VASP 6.6.1, with our own scripts for the search, the relaxations and the size correction", "known_error": "As it's run here, 20 levels of single acceptors were 0.53 eV from measured ones on average, or 122% of their mean depth, and mostly too deep. We count that as a miss. It gave no value for 4 more, which may be the harder ones. The tests of the method as it's run here weren't blind: the calculation, and our rules for which values count, were refined after results on those cases had been seen, though nothing was fitted to them. Localised holes have come out over 1 eV too deep, which for Li in MgO is over 150% of the measured depth."}, "values": {"host_band_gap_eV": 3.36, "stable_charges": [3, 1, -1], "transition_levels": [{"charges": "+3/+1", "above_valence_band_eV": 0.07, "below_conduction_band_eV": 3.29}, {"charges": "+1/-1", "above_valence_band_eV": 0.83, "below_conduction_band_eV": 2.52}]}}}, "formation_energy_from_the_elements_in_mid_gap": {"about": "The guest comes from its element at 0 K, and any atom that it replaces returns to its own, so no compound limits their chemical potentials. The Fermi level is in the middle of HSE06's gap, and each method has its own lowest charge there. The elements have r²SCAN's structures and magnetic orders in each method, but for weak moments and moves worth under 0.05 eV, and any change that r²SCAN found in a larger supercell is added in each. Unless it's noted otherwise, the r²SCAN and rev-vdW-DF2 values are VASP's, shifted by our DFT code's difference from it on single points in r²SCAN. The HSE06 value comes from the same code and supercells as its levels, with no dispersion forces. The rev-vdW-DF2 value comes from single points in VASP on r²SCAN's structures and spins, at each charge within 0.5 eV of the lowest in r²SCAN. HSE06's and rev-vdW-DF2's formation energies haven't been checked against measurements.", "r²SCAN+rVV10": {"program": "VASP, shifted towards our DFT code", "charge": -1, "energy_eV": 1.43}, "HSE06": {"program": "our DFT code", "charge": -1, "energy_eV": 1.45, "by_charge_with_fermi_level_at_valence_band_top_eV": {"+1": 1.75, "−1": 2.83}}, "rev-vdW-DF2": {"program": "VASP, shifted towards our DFT code", "charge": -1, "energy_eV": 1.17}, "agreement": {"on_the_sign": "they agree", "spread_eV": 0.28, "spread_as_percent_of_the_mean_size": 21}}, "explaining_quantities": {"about": "These are for the first supercell, and the charges that came out stable, except those whose energy is only an estimate. Each functional relaxes from the last one's structure, and stops once it's predicted to gain under 8 meV more (16 in r²SCAN, after its first step), so distances may be a few hundredths of an Å off its own minimum, or still the last one's. One k-point can split bonds that should be equal, by as much as 6% for a soft centre in a narrow gap, and so a splitting of that size doesn't show a real distortion. A guest's move off its site may be false too. Orbitals are Kohn–Sham ones at the supercell's one k-point, which misses the band edges, and count from that functional's own valence-band top with no correction for the cell's charge, so they aren't transition levels. The nearest atoms needn't all be bonded.", "host_band_edges_on_r²SCAN+rVV10's_structure_with_the_mean_potentials_aligned": {"r²SCAN+rVV10": {"valence_band_top_eV": 0.0}, "HSE06": {"valence_band_top_eV": -0.29, "conduction_band_bottom_eV": 2.46}}, "host_static_permittivity_in_r²SCAN_principal_values": [7.9, 7.9, 7.9], "r²SCAN+rVV10": {"moments_and_shares": "within VASP's atomic spheres", "nearest_atoms_of_the_replaced_atom_Å": {"Mg": [2.78, 2.79, 2.79], "Cd": [2.83]}, "by_charge": {"+1": {"nearest_atoms_Å": {"Mg": [2.49, 2.54, 2.54], "Te": [2.6]}, "guest_off_its_site_Å": 1.0, "largest_move_of_a_host_atom_Å": 1.01, "the_cell's_moment_μB": 0, "highest_filled_orbital": {"eV": -0.07, "percent_on_the_guest": 25}, "lowest_empty_orbital": {"eV": 2.24, "percent_on_the_guest": 33}}, "0": {"nearest_atoms_Å": {"Cd": [2.54], "Mg": [2.54, 2.61, 2.65]}, "guest_off_its_site_Å": 0.12, "largest_move_of_a_host_atom_Å": 0.28, "percent_of_the_trapped_carrier_on_the_guest": 55}, "-1": {"no_atom_moved_in_this_functional": true, "nearest_atoms_Å": {"Mg": [2.47, 2.47, 2.47], "Cd": [2.5]}, "guest_off_its_site_Å": 0.06, "the_cell's_moment_μB": 0, "highest_filled_orbital": {"eV": 0.05, "percent_on_the_guest": 35}, "lowest_empty_orbital": {"eV": 3.21, "percent_on_the_guest": 1}}}}, "HSE06": {"moments_and_shares": "Hirshfeld's and Voronoi's, in our DFT code", "nearest_atoms_of_the_replaced_atom_Å": {"Mg": [2.78, 2.79, 2.79], "Cd": [2.83]}, "by_charge": {"+1": {"nearest_atoms_Å": {"Mg": [2.48, 2.54, 2.54], "Te": [2.57]}, "guest_off_its_site_Å": 0.99, "largest_move_of_a_host_atom_Å": 1.06, "the_cell's_moment_μB": 0, "highest_filled_orbital": {"eV": -0.08, "percent_on_the_guest": 22}, "lowest_empty_orbital": {"eV": 2.87, "percent_on_the_guest": 24}}, "-1": {"no_atom_moved_in_this_functional": true, "nearest_atoms_Å": {"Mg": [2.47, 2.47, 2.47], "Cd": [2.5]}, "guest_off_its_site_Å": 0.06, "the_cell's_moment_μB": 0, "highest_filled_orbital": {"eV": 0.0, "percent_on_the_guest": 32}, "lowest_empty_orbital": {"eV": 3.66, "percent_on_the_guest": 1}}}}, "DD-RSH-CAM": {"moments_and_shares": "Hirshfeld's and Voronoi's, in our DFT code", "nearest_atoms_of_the_replaced_atom_Å": {"Mg": [2.78, 2.78, 2.78], "Cd": [2.84]}, "by_charge": {"+3": {"nearest_atoms_Å": {"Te": [2.48], "Mg": [2.5, 2.56, 2.59]}, "guest_off_its_site_Å": 0.77, "largest_move_of_a_host_atom_Å": 1.85, "the_cell's_moment_μB": 0, "highest_filled_orbital": {"eV": -0.15, "percent_on_the_guest": 11}, "lowest_empty_orbital": {"eV": 2.35, "percent_on_the_guest": 4}}, "+1": {"nearest_atoms_Å": {"Mg": [2.48, 2.54, 2.55], "Te": [2.56]}, "guest_off_its_site_Å": 0.99, "largest_move_of_a_host_atom_Å": 1.06, "the_cell's_moment_μB": 0, "highest_filled_orbital": {"eV": -0.07, "percent_on_the_guest": 22}, "lowest_empty_orbital": {"eV": 3.41, "percent_on_the_guest": 23}}, "-1": {"no_atom_moved_in_this_functional": true, "nearest_atoms_Å": {"Mg": [2.47, 2.47, 2.47], "Cd": [2.51]}, "guest_off_its_site_Å": 0.06, "the_cell's_moment_μB": 0, "highest_filled_orbital": {"eV": 0.02, "percent_on_the_guest": 33}, "lowest_empty_orbital": {"eV": 4.29, "percent_on_the_guest": 1}}}}}, "structure": {"host": {"relaxed_in": "r²SCAN+rVV10", "relaxed_by": "our DFT code", "cell": {"a": 6.458}, "sites": [["Mg", "3c", 0, 0.5, 0.5], ["Cd", "1a", 0, 0, 0], ["Te", "4e", 0.2529, 0.2529, 0.2529]], "starting_structure": "an ordered model of a disordered alloy, made by putting other elements into a structure from the Materials Project or the Crystallography Open Database and relaxing it with the learned potential PET-OMat"}, "defect_in_r²SCAN+rVV10": {"supercell_vectors_Å": [[6.458, -6.458, 6.458], [6.458, -6.458, -6.458], [6.458, 12.917, 0.0]], "the_16_nearest_atoms_from_the_guest_by_charge_Å": {"+1": [["Mg", -2.3, 0.66, 0.66], ["Mg", 1.19, -2.0, 1.03], ["Mg", 1.25, 0.98, -1.99], ["Te", 0.01, 1.83, 1.85], ["Te", 3.15, -0.77, 2.55], ["Te", 3.18, 2.53, -0.74], ["Mg", 1.43, 0.75, 4.06], ["Mg", 1.48, 4.03, 0.8], ["Cd", -2.35, -2.63, -2.66], ["Te", -3.69, -0.7, 2.58], ["Te", -3.7, 2.59, -0.69], ["Te", -0.22, 2.44, -3.87], ["Te", -0.35, -3.85, 2.46], ["Te", 2.75, -3.85, -0.54], ["Te", 2.74, -0.6, -3.88], ["Mg", 4.67, 0.93, 0.96]], "0": [["Cd", -1.4, -1.56, -1.43], ["Mg", -1.46, 1.48, 1.46], ["Mg", 1.7, 1.38, -1.42], ["Mg", 1.68, -1.53, 1.37], ["Te", 0.14, 3.03, -3.14], ["Te", 0.11, 3.11, 3.14], ["Te", 0.14, -3.2, 3.06], ["Te", -3.14, -0.02, 3.15], ["Te", -3.12, -0.07, -3.21], ["Te", -3.19, 3.16, 0.0], ["Te", 3.27, -0.05, 3.14], ["Te", 3.31, 3.13, 0.03], ["Te", -3.16, -3.3, -0.01], ["Te", 0.07, -3.28, -3.21], ["Te", 3.28, -0.05, -3.22], ["Te", 3.31, -3.31, 0.0]], "-1": [["Mg", 1.38, 1.38, -1.51], ["Mg", -1.5, 1.4, 1.38], ["Mg", 1.39, -1.5, 1.39], ["Cd", -1.43, -1.45, -1.45], ["Te", 3.12, 3.12, -0.06], ["Te", 3.12, -0.06, 3.13], ["Te", -0.06, 3.13, 3.12], ["Te", -3.27, 0.0, 3.12], ["Te", 3.12, -0.01, -3.27], ["Te", -0.01, 3.12, -3.28], ["Te", 3.12, -3.28, 0.0], ["Te", 0.0, -3.28, 3.12], ["Te", -3.28, 3.13, -0.01], ["Te", -3.25, -0.07, -3.26], ["Te", -0.06, -3.26, -3.26], ["Te", -3.26, -3.26, -0.07]]}}}, "notes": {"on all the methods": ["Charges from +3 to −1 were calculated, in a supercell of 48 atoms whose images lie 11.2 Å apart. There, at one mean-value k-point, away from Γ, VASP relaxed 75 defect structures with PBEsol, and then, with r²SCAN+rVV10, the best at each charge that the defect held. A relaxation stops, often at its first step in the second functional, once it is predicted to gain under 4 meV more in the first or 8 meV in the second (16 after its first step), and that gain is counted. One that runs out of steps may have up to 50 meV left. The size correction (after Kumagai and Oba) uses a static permittivity of 7.9. Of the structures in PBEsol, 44 began from random distortions, at charges of +3, +2, +1, 0 and −1, and 15 of these came to no usable end. Where PBEsol left other forms near the best there, the lowest few were relaxed in r²SCAN+rVV10 too. Last, six in PBEsol began from the best structure of a nearby charge. That stage found no clearly lower state that is counted.", "Only the nearest neighbours are listed, so longer bonds may be left out.", "Every value leaves out spin–orbit coupling, which in r²SCAN+rVV10 narrows the host's gap by 0.26 eV (11%).", "The host was relaxed with its symmetry kept. On a coarser k-mesh that both codes took, VASP's gap with the supercell's PAW files differs from our DFT code's in HSE06 by −0.081 eV (−3.0%), and in DD-RSH-CAM by −0.085 eV (−2.5%). The conduction-band bottom is set by our DFT code's gap, so depths below it from VASP's cells would change by as much against VASP's own.", "DD-RSH-CAM's share of exact exchange comes from the electronic permittivity in r²SCAN, and wasn't made self-consistent. Fitted to the screening in the random-phase approximation on r²SCAN's bands, its inverse range is 1.11 Å⁻¹.", "The search can still miss a lower structure. In 91 settled defects of a random sample, twelve further random starting structures at each charge that they held lowered the least energy at some Fermi level by over 0.1 eV in 11, in r²SCAN's first supercell. The median of those falls was 0.4 eV (17% of the gap), and the largest 1.9 eV. Counting unstable charges too, 27 of 424 states fell by over 0.1 eV. This record's values include no such further random structures.", "To scale any error here, 0.1 eV is 3.6% of this crystal's gap in HSE06. The tests and other runs of ours that the methods' notes cite mostly used earlier builds of the programs."], "on r²SCAN+rVV10": ["Aligned by the mean electrostatic potential, HSE06's valence-band top lies 0.29 eV below r²SCAN+rVV10's, and its conduction-band bottom 0.06 eV above r²SCAN+rVV10's, whose gap is 2.40 eV with the supercell's settings. Unless it is said below, a deep level stays put while those edges move, so its depth changes by that edge's shift.", "With r²SCAN+rVV10, VASP also relaxed the states that are stable or nearly so in a larger supercell, of 96 atoms whose images lie 15.8 Å apart, and corrected them likewise. That changed their energies by +0.21 eV at +3, −0.02 eV at +1, −0.04 eV at 0, 0.00 eV at 0 with the hole trapped and −0.01 eV at −1. One more state was run in that cell, but at a charge of +2, a carrier that was held in the first cell didn't stay localised there by our test, which can be too strict, so its energy is less sure. The results include those changes, while the structures and the relaxation that follows a capture are the first cell's. Any other charge takes the change of the nearest one that was repeated without a trapped carrier. Counting from the valence-band top, the first cell alone gave (+1/0) unsettled at 0.15 eV; (0/−1) at 0.71 eV.", "The level (+1/0) isn't settled, since if the localised hole comes out too deep, it comes out too near the valence band. The crossing (+1/−1) doesn't depend on that, and lies 0.43 eV above the valence-band top. At the level (0/−1) the hole is localised on a single P (one with 1 Cd and 3 Mg neighbours). Its energy is taken from the orbital that it empties, in the distorted cell with that orbital filled, since r²SCAN would spread it out, and moves with the valence-band top from r²SCAN to HSE06.", "At a charge of −1, it has 3 Mg at 2.47 Å and 1 Cd at 2.50 Å, where Te had 3 Mg at 2.79 Å and 1 Cd at 2.83 Å. At a charge of +1, it has 3 Mg at 2.49 to 2.54 Å and 1 Te at 2.60 Å, where Te had 3 Mg at 2.79 Å and 1 Cd at 2.83 Å (of which 1 Cd is now 4.42 Å away), and lies 1.0 Å off the site, and one Te atom has moved 1.0 Å towards the defect's site. At a charge of 0 the defect has the localised hole. 55% of its orbital is on one P, with 13% in all on two Te, up to 4.4 Å away. The P's 3 bonds to Mg, of 2.47 Å, lengthen by between 0.07 and 0.18 Å, and its bond to Cd, of 2.50 Å, lengthens by 0.04 Å.", "At a charge of +3 it or the atoms near it can rearrange, but the best such structure that was found misses being stable by 0.50 eV where it comes nearest: it has 1 Te at 2.50 Å and 3 Mg at 2.51 to 2.58 Å, where Te had 3 Mg at 2.79 Å and 1 Cd at 2.83 Å (of which 1 Cd is now 4.26 Å away), and lies 0.8 Å off the site, and one Te atom has moved 1.8 Å towards the defect's site, and two Te have formed a bond of 2.87 Å.", "These energies put the crystal 1 meV per atom above its competing phases of other formulas, which is within the functional's error, so it is taken as level with them, which narrows the chemical potentials' range or fixes them.", "At a charge of 0 the defect can capture an electron from the conduction-band bottom, which frees 2.05 eV. The atoms then move, by 3.8 amu^½ Å in mass-weighted distance, and give 0.42 eV to phonons, so the emission peaks at 1.63 eV. Of that relaxation, 0.09 eV is the correction for the cell's size, mostly for the ions' polarisation beyond it. The motion and its forces are only those within the cell. By the forces that set off that motion, the phonons' mean energy is 30 meV, and so the Huang–Rhys factor is 14. That makes the band 0.26 eV wide at half its height in the cold, and 0.37 eV at 300 K. The two states' parabolas cross 1.6 eV up, which is the classical barrier to capture without light. Any error in HSE06's gap passes into these energies. Stiff modes rule the phonons' mean energy, so the Huang–Rhys factor is a lower bound. In our tests of an earlier version of this method in GaN, emission peaks were 0.15 to 0.9 eV too low, or 4 to 26% of its gap.", "These numbers aren't settled, and are only for information. Counted from the valence-band top, the runs put the level (+1/0) at 0.17 eV.", "With the Fermi level less than 0.59 eV below the conduction-band bottom its energy is below zero, so it would form until it had pushed the Fermi level back.", "The charge 0 is stable by only 0.26 eV, which is within this method's error, so it may not be stable at all. HSE06 often makes so wide a gap too narrow, by a few tenths of an eV or, in the widest, by over 2 eV, so levels may lie further from one edge or both than is given, and one just inside the true gap may be missed. The edges' error also passes into the formation energies of charged states, and of those with a shallow or localised carrier.", "The chemical potentials rest on energies at 0 K in r²SCAN+rVV10, by our DFT code, of the elements, the host and any competing phases, each relaxed within its symmetry and searched for lower magnetic states in small cells. Those phases were picked from lists of known and predicted crystals by earlier calculations and learned potentials' estimates, so one may have been missed. Unmeasured cells that seem to be only the host with a little of the guest weren't counted."], "on HSE06": ["Our DFT code then relaxed the perfect cell and six of the defect's structures in HSE06, on the same lattice but without dispersion forces. The perfect cell's atoms hardly moved. The valence-band top and the gap of 2.75 eV are HSE06's by our DFT code for the crystal's own cell, whose atoms were relaxed likewise, but on a k-mesh and with its symmetry kept. That hardly changed the gap.", "At each structure's end our DFT code searched for a lower electronic state, with the net spin free. The atoms were held in that search, so it can miss a state that is lower only once they have moved. For the states that count it found none more than 0.03 eV lower.", "With r²SCAN+rVV10, VASP also relaxed the states that are stable or nearly so in a larger supercell, of 96 atoms whose images lie 15.8 Å apart, and corrected them likewise. That changed their energies by +0.21 eV at +3, −0.02 eV at +1, 0.00 eV at 0 and −0.01 eV at −1. One more state was run in that cell, but at a charge of +2, a carrier that was held in the first cell didn't stay localised there by our test, which can be too strict, so its energy is less sure. HSE06 wasn't run in that cell, and its energies at those charges are given the same changes. Any other charge takes the change of the nearest one that was repeated without a trapped carrier. Where its own hole is spread and not trapped, that state takes the change of the one without it.", "As the Fermi level rises through the gap, the defect's charge goes from +1 to −1. (+1/−1) lies 0.54 eV above the valence-band top and 2.22 eV below the conduction-band bottom. It takes more than one electron at once (negative U), and there the charge 0 lies 0.12 eV higher.", "Counting from the valence-band top, the study from r²SCAN+rVV10's energies, in the same gap, has (+1/0) unsettled at 0.17 eV; (0/−1) at 0.70 eV. That study's energy at a charge of 0 isn't plain r²SCAN's, whose self-interaction tends to spread a carrier. The trapped hole's energy is taken from its orbital, as calculated in the same structure without that carrier.", "At a charge of −1, it has 3 Mg at 2.47 Å and 1 Cd at 2.50 Å, where Te had 3 Mg at 2.79 Å and 1 Cd at 2.83 Å. At a charge of +1, it has 3 Mg at 2.48 to 2.54 Å and 1 Te at 2.57 Å, where Te had 3 Mg at 2.79 Å and 1 Cd at 2.83 Å (of which 1 Cd is now 4.41 Å away), and lies 1.0 Å off the site, and one Te atom has moved 1.1 Å towards the defect's site.", "At a charge of +3 it can rearrange, but the best such structure that was found misses being stable by 0.41 eV where it comes nearest: it has 1 Te at 2.49 Å and 3 Mg at 2.50 to 2.58 Å, where Te had 3 Mg at 2.79 Å and 1 Cd at 2.83 Å (of which 1 Cd is now 4.25 Å away), and lies 0.8 Å off the site, and one Te atom has moved 1.9 Å towards the defect's site, and two Te have formed a bond of 2.80 Å.", "The defect's own relaxation in HSE06 gained 0.04 eV at +3, 0.02 eV at +2, 0.01 eV at +1, 0.03 eV at 0 and 0.00 eV at −1. With self-interaction taken out, the study in r²SCAN traps a hole 0.70 eV from the valence-band top, at a charge of 0. Methods can differ by half an eV or more on such a carrier, even on one structure.", "The following capture's numbers are only for information, and aren't settled, since one of its two states isn't counted as stable. At a charge of 0 the defect can capture an electron from the conduction-band bottom, which frees 2.33 eV. The atoms then move, by 4.7 amu^½ Å in mass-weighted distance, and give 0.39 eV to phonons, so the emission peaks at 1.95 eV. Of that relaxation, 0.10 eV is the correction for the cell's size, mostly for the ions' polarisation beyond it. The motion and its forces are only those within the cell. By the forces that set off that motion, the phonons' mean energy is 27 meV, and so the Huang–Rhys factor is 14. That makes the band 0.24 eV wide at half its height in the cold, and 0.35 eV at 300 K. The two states' parabolas cross 2.4 eV up, which is the classical barrier to capture without light. Any error in HSE06's gap passes into these energies. This capture is at the level (0/−1), 0.42 eV above the valence-band top and 2.33 eV below the conduction-band bottom. That isn't among the levels above, since the state at a charge of 0 misses being stable by 0.12 eV where it comes nearest. In that state, with one unpaired electron and 56% of the atoms' spin on one P, it has 3 Mg at 2.58 Å and 1 Cd at 2.57 Å, where Te had 3 Mg at 2.79 Å and 1 Cd at 2.83 Å.", "HSE06 often makes so wide a gap too narrow, by a few tenths of an eV or, in the widest, by over 2 eV, so levels may lie further from one edge or both than is given, and one just inside the true gap may be missed."], "on DD-RSH-CAM": ["Our DFT code then relaxed the perfect cell and six of the defect's structures in DD-RSH-CAM, on the same lattice but without dispersion forces. The perfect cell's atoms moved by up to 0.01 Å, which gained 0.00 eV, and the defect's structures were given the same moves beforehand. The valence-band top and the gap of 3.36 eV are DD-RSH-CAM's by our DFT code for the crystal's own cell, whose atoms were relaxed likewise, but on a k-mesh and with its symmetry kept. That narrowed the gap by 0.01 eV. DD-RSH-CAM's share of exact exchange falls from 100% at short range to 18% at long range, which is the inverse of the crystal's electronic permittivity, and is half way between at 0.4 Å.", "At each structure's end our DFT code searched for a lower electronic state, with the net spin free. The atoms were held in that search, so it can miss a state that is lower only once they have moved. For the states that count it found none more than 0.03 eV lower.", "With r²SCAN+rVV10, VASP also relaxed the states that are stable or nearly so in a larger supercell, of 96 atoms whose images lie 15.8 Å apart, and corrected them likewise. That changed their energies by +0.21 eV at +3, −0.02 eV at +1, 0.00 eV at 0 and −0.01 eV at −1. One more state was run in that cell, but at a charge of +2, a carrier that was held in the first cell didn't stay localised there by our test, which can be too strict, so its energy is less sure. DD-RSH-CAM wasn't run in that cell, and its energies at those charges are given the same changes. Any other charge takes the change of the nearest one that was repeated without a trapped carrier. Where its own hole is spread and not trapped, that state takes the change of the one without it.", "As the Fermi level rises through the gap, the defect's charge goes from +3 to +1, then −1. (+3/+1) lies 0.07 eV above the valence-band top and 3.29 eV below the conduction-band bottom. It takes more than one electron at once (negative U), and there the charge +2 lies 0.23 eV higher. (+1/−1) lies 0.83 eV above the valence-band top and 2.52 eV below the conduction-band bottom. It takes more than one electron at once (negative U), and there the charge 0 lies 0.11 eV higher.", "Counting from the valence-band top, the study from r²SCAN+rVV10's energies, in HSE06's gap of 2.8 eV, has (+1/0) unsettled at 0.17 eV; (0/−1) at 0.70 eV. That puts (0/−1) 2.05 eV below HSE06's conduction-band bottom. That study's energy at a charge of 0 isn't plain r²SCAN's, whose self-interaction tends to spread a carrier. The trapped hole's energy is taken from its orbital, as calculated in the same structure without that carrier.", "At a charge of −1, it has 3 Mg at 2.47 Å and 1 Cd at 2.51 Å, where Te had 3 Mg at 2.78 Å and 1 Cd at 2.84 Å. At a charge of +1, it has 3 Mg at 2.48 to 2.55 Å and 1 Te at 2.56 Å, where Te had 3 Mg at 2.78 Å and 1 Cd at 2.84 Å (of which 1 Cd is now 4.41 Å away), and lies 1.0 Å off the site, and one Te atom has moved 1.1 Å towards the defect's site. At a charge of +3, it has 1 Te at 2.48 Å and 3 Mg at 2.50 to 2.59 Å, where Te had 3 Mg at 2.78 Å and 1 Cd at 2.84 Å (of which 1 Cd is now 4.25 Å away), and lies 0.8 Å off the site, and one Te atom has moved 1.9 Å towards the defect's site, and two Te have formed a bond of 2.78 Å.", "The defect's own relaxation in DD-RSH-CAM gained 0.05 eV at +3, 0.02 eV at +2, 0.01 eV at +1, 0.04 eV at 0 and 0.00 eV at −1. With self-interaction taken out, the study in r²SCAN traps a hole 0.70 eV from the valence-band top, at a charge of 0. Methods can differ by half an eV or more on such a carrier, even on one structure.", "The following capture's numbers are only for information, and aren't settled, since one of its two states isn't counted as stable. At a charge of 0 the defect can capture an electron from the conduction-band bottom, which frees 2.63 eV. The atoms then move, by 4.8 amu^½ Å in mass-weighted distance, and give 0.43 eV to phonons, so the emission peaks at 2.20 eV. Of that relaxation, 0.10 eV is the correction for the cell's size, mostly for the ions' polarisation beyond it. The motion and its forces are only those within the cell. By the forces that set off that motion, the phonons' mean energy is 27 meV, and so the Huang–Rhys factor is 16. That makes the band 0.26 eV wide at half its height in the cold, and 0.37 eV at 300 K. The two states' parabolas cross 2.8 eV up, which is the classical barrier to capture without light. Any error in DD-RSH-CAM's gap passes into these energies. This capture is at the level (0/−1), 0.73 eV above the valence-band top and 2.63 eV below the conduction-band bottom. That isn't among the levels above, since the state at a charge of 0 misses being stable by 0.11 eV where it comes nearest. In that state, with one unpaired electron and 59% of the atoms' spin on one P, it has 3 Mg at 2.58 Å and 1 Cd at 2.59 Å, where Te had 3 Mg at 2.78 Å and 1 Cd at 2.84 Å.", "That near the valence-band top, and at so high a charge, (+3/+1) may not lie in the gap at all, given the error of the correction for the cell's size."]}, "run_times": ["HSE06 single point, with a search for lower states, in our DFT code, 2 runs (48 atoms): 119 to 160 s each on 8 vCPUs (AMD EPYC, Intel Xeon).", "HSE06 relaxation, with a search for lower states, in our DFT code, 7 runs (48 atoms): 78 to 988 s each on 8 vCPUs (AMD EPYC, Intel Xeon).", "HSE06 band edges of the host in our DFT code (8 atoms): 6 s on 16 vCPUs (AMD EPYC).", "HSE06 relaxation of the host's own cell in our DFT code (8 atoms): 12 s on 8 vCPUs (Intel Xeon).", "HSE06 band edges of the host in our DFT code (8 atoms): 13 s on 8 vCPUs (Intel Xeon).", "DD-RSH-CAM single point, with a search for lower states, in our DFT code, 2 runs (48 atoms): 216 to 235 s each on 8 vCPUs (AMD EPYC, Intel Xeon).", "DD-RSH-CAM relaxation, with a search for lower states, in our DFT code, 7 runs (48 atoms): 153 to 965 s each on 8 vCPUs (AMD EPYC, Intel Xeon).", "DD-RSH-CAM band edges of the host in our DFT code (8 atoms): 9 s on 16 vCPUs (AMD EPYC).", "DD-RSH-CAM relaxation of the host's own cell in our DFT code (8 atoms): 51 s on 8 vCPUs (Intel Xeon).", "DD-RSH-CAM band edges of the host in our DFT code (8 atoms): 52 s on 8 vCPUs (Intel Xeon).", "HSE06 single point of a reference in our DFT code, 2 runs (3 to 4 atoms): 9 to 22 s each on 8 vCPUs (AMD EPYC).", "r²SCAN+rVV10 single point, with a search for lower states, in our DFT code, 4 runs (48 atoms): 62 to 113 s each on 8 vCPUs (Intel Xeon).", "r²SCAN+rVV10 single point of a reference in our DFT code, 2 runs (3 to 4 atoms): 6 to 12 s each on 8 vCPUs (AMD EPYC, Intel Xeon)."]}